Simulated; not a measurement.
{"formula": "CaGeO3", "space_group": "P-1", "property": "lattice thermal conductivity", "of": {"temperature_K": 600}, "method": {"name": "the phonons' Boltzmann equation with three-phonon, four-phonon and isotope scattering, and wave-like tunnelling between branches, on forces from r²SCAN", "program": "The DFT code, phono3py 4.13 and FourPhonon 1.3, with our own scripts for the force constants", "known_error": "In our tests near 300 K, some in PBEsol, crystals that were too anharmonic for this method or had imaginary modes came out at 0.3 to 4 times the measured value."}, "notes": ["An element's sites are numbered in the order in which the structure lists them.", "Wavevectors q are in the reciprocal axes of the conventional cell.", "The remaining notes are on the crystal's structure and ground state.", "A real form can lie above another if it is made at high pressure or temperature. DFT can also misrank two forms, as r²SCAN puts rutile above anatase, and hcp Co above bcc.", "The gap in r²SCAN is typically 20 to 30% too narrow, by our tests."], "caution": "Some of these results are doubtful; see the notes after them.", "structure": {"cell": {"a": 7.301, "b": 7.543, "c": 8.135, "alpha": 103.48, "beta": 94.69, "gamma": 90.11}, "sites": [["Ca", "2i", 0.0305, 0.2536, 0.0124], ["Ca", "2i", 0.2586, 0.9268, 0.7078], ["Ca", "2i", 0.2613, 0.426, 0.7084], ["Ge", "2i", 0.2221, 0.5558, 0.3223], ["Ge", "2i", 0.2251, 0.1063, 0.3184], ["Ge", "2i", 0.4466, 0.7738, 0.0945], ["O", "2i", 0.026, 0.5735, 0.192], ["O", "2i", 0.0278, 0.0239, 0.1883], ["O", "2i", 0.2252, 0.6373, 0.538], ["O", "2i", 0.2304, 0.1267, 0.5321], ["O", "2i", 0.2594, 0.3197, 0.2707], ["O", "2i", 0.2892, 0.7257, 0.9194], ["O", "2i", 0.3165, 0.2292, 0.904], ["O", "2i", 0.4186, 0.6296, 0.2387], ["O", "2i", 0.421, 0.9969, 0.2261]], "relaxed_in": "r²SCAN", "starting_structure": "a measured one from the Crystallography Open Database"}, "values": {"conductivity_W_per_m_K": null}, "ground_state": {"method": "r²SCAN", "program": "dft", "energy_above_hull_meV_per_atom": 12, "magnetic_order": "none"}, "notes_on_the_results": {"notes": ["The conductivity isn't settled, since at 600 K the calculated widths of its phonons are on average 8.8% of their frequencies, and we trust this perturbation theory only up to 8%. The fitted force constants give no imaginary phonon.", "The solution itself came to 1.68 W/(m K), as a mean over directions. That and the figures below may be far off, and count as no values. In our tests, crystals that were too anharmonic mostly came out at 0.4 to 0.9 times their measured conductivities, but CuI at 4 times. The force constants were fitted to the forces in 142 randomly displaced supercells, with Born charges found by perturbation theory with r²SCAN.", "By direction, the solution came to 1.72 W/(m K) along a, 1.77 along b and 1.54 along c, and its principal values are 1.44, 1.75 and 1.85. The lowest lies 30° from c.", "The heat capacity is 2.62 MJ/(m³ K). In displacements as large as classical thermal motion's, the cubic forces are 23% of the harmonic ones. The strongest bonds set that figure, which says little of a loosely held atom. Over all the modes, most of which carry little heat, the phonons' widths are on average 8.8% of their frequencies. Four-phonon collisions make 25% of the scattering of those that carry the heat.", "Half of the heat is carried by phonons below 46 cm⁻¹, and nine tenths below 188, in a spectrum that reaches 955 and whose widest gap runs from 551 to 733. Half is carried by free paths of over 19 nm, in modes that hold 0.30% of the heat capacity. Half is carried by phonons that are faster than 3.2 km/s, and half by those that live longer than 5.0 ps. These medians follow whichever modes still carry the heat, so more scattering can raise them.", "By frequency, in steps of 50 cm⁻¹ from zero, the shares of the heat are 56, 25, 5, 4, 2, 2, 1 and 1%, with 4% above 400. By branch, counted from the lowest at each wavevector, the first 6 carry 37, 28, 12, 2, 1 and 1%, and the other 84 together 19%.", "These are the 8 modes with the largest shares of the heat on this mesh of 175 wavevectors, each with its number of equivalent wavevectors, its frequency, speed and lifetime, and their joint share: branch 2 at q = (1/7, 0, 0), ×2, 22 cm⁻¹, 3.3 km/s, 37 ps, 6.5%; branch 1 at q = (1/7, 0, 0), ×2, 17 cm⁻¹, 3.4 km/s, 28 ps, 5.2%; branch 1 at q = (0, 1/5, 0), ×2, 29 cm⁻¹, 3.2 km/s, 18 ps, 4.6%; branch 3 at q = (1/7, 0, 0), ×2, 44 cm⁻¹, 6.3 km/s, 5.2 ps, 3.3%; branch 1 at q = (0, 1/5, −1/5), ×2, 31 cm⁻¹, 3.0 km/s, 16 ps, 3.3%; branch 3 at q = (0, 0, 1/5), ×2, 53 cm⁻¹, 5.8 km/s, 4.0 ps, 3.0%; branch 1 at q = (0, 0, 1/5), ×2, 19 cm⁻¹, 2.3 km/s, 22 ps, 2.8%; branch 3 at q = (0, 1/5, 0), ×2, 58 cm⁻¹, 6.0 km/s, 2.8 ps, 2.4%. The modes nearest Γ also stand for the longer waves that the mesh misses, so their shares, and those of the lowest frequencies, depend on the mesh. The four-phonon rates are sampled at random, so the lifetime and share of a mode that is scattered mostly that way can be far off.", "It would be 24% higher without four-phonon scattering, the same with one isotope of each element, and the same by relaxation times, which treat every collision as resisting the flow. Tunnelling between modes gives 44% of it, or 0.74 W/(m K), which is left out of the shares of the heat above. Our own correction for the longest sound waves, which phono3py's mesh samples poorly, gives 11% of the conductivity. In grains of 100 nm, whose walls scatter every phonon, it is 1.48 W/(m K), or 88% as much. Of the heat in those grains, tunnelling aside, half is carried below 52 cm⁻¹ and nine tenths below 249, and the lowest three branches carry 70%. With the bulk crystal's tunnelling, the conductivity within such a grain is 1.46 W/(m K) along a, 1.59 along b and 1.37 along c. Tunnelling isn't calculated again for the mean values without four-phonon scattering, with one isotope of each element and in grains, but is held at 0.74 W/(m K).", "By the fitted force constants, the lowest optical mode at Γ is 63 cm⁻¹, with 48% of its kinetic energy on Ge (21% on Ge2 and 17% on Ge1), 36% on O (12% on O8 and 11% on O9) and 16% on Ca; and the lowest mode of the waves that double the cell, at q = (0, 0, 1/2), is 41 cm⁻¹, moving the atoms mostly along a, with 44% of its kinetic energy on Ge (18% on Ge3 and 16% on Ge1), 28% on Ca (10% on Ca3) and 28% on O.", "At 600 K its phonons are strongly damped. Heat then also shifts their frequencies, which is left out, and can change the value by a third or more.", "A separate calculation of its harmonic spectrum, by frozen waves, found no imaginary mode at its own wavevectors.", "The remaining notes are on the crystal's structure and ground state.", "The crystal lies 12 meV per atom above another structure of this formula, one from the Materials Project in space group I4_1/a."]}, "run_times": {"this_property": ["Drawing of randomly displaced supercells: 6 s on 4 vCPUs (Intel Xeon).", "r²SCAN single point, 142 runs: from 11 s (120 atoms, 2 k-points) to 56 s (150 atoms, 2×2×2 k-mesh) on 16 vCPUs (AMD EPYC), summing to 46 min.", "r²SCAN single point, 4 runs: from 27 s (90 atoms, 2 k-points) to 28 s (120 atoms, 1 k-point) on 4 vCPUs (AMD EPYC), summing to 1.8 min.", "r²SCAN DFPT permittivity and Born charges with their ground state (30 atoms, 24 k-points, further k-points of its own for the field's response): 44 s on 16 vCPUs (AMD EPYC).", "phono3py and FourPhonon, phonon Boltzmann transport with three-phonon scattering and randomly sampled four-phonon processes, after a fit of force constants to given forces (30 atoms, 175 three-phonon q-points): 25 min on 32 vCPUs (Intel Xeon).", "Together these used 26 vCPU-hours."]}}